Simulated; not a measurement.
{"formula": "Cs2S2O6", "space_group": "P6_3mc", "property": "effective masses", "method": {"name": "r²SCAN without spin–orbit coupling or phonons, as the bare bands' conductivity masses, averaged over each edge's carriers at 300 K", "program": "The DFT code and BoltzTraP2 26.3.1", "known_error": "We have no test on bands as narrow as its holes', whose masses depend strongly on the functional, and whose real carriers often hop as small polarons, while in our tests the electrons' masses of 12 semiconductors were 8% off HSE06's."}, "notes": ["A carrier's mass is the harmonic mean over directions.", "The distance to the next band is the least at one k-point, among the states within 0.1 eV of the edge.", "The remaining notes are on the crystal's structure and ground state.", "The gap in r²SCAN is typically 20 to 30% too narrow, by our tests."], "values": {"electron_mass_mₑ": 0.89, "electron_masses_by_direction_mₑ": {"in the ab plane": 0.65, "along c": 3.3}, "electron_density_of_states_mass_mₑ": 1.0, "effective_density_of_conduction_states_at_300_K_per_cm3": 2.7e+19, "conduction_bottom_at": "Γ", "distance_to_the_next_conduction_band_eV": 0.0, "hole_mass_mₑ": 3.4, "hole_masses_by_direction_mₑ": {"in the ab plane": 8.6, "along c": 1.5}, "hole_density_of_states_mass_mₑ": 4.1, "effective_density_of_valence_states_at_300_K_per_cm3": 2.1e+20, "valence_top_at": "Γ", "distance_to_the_next_valence_band_eV": 0.14}, "structure": {"cell": {"a": 6.349, "c": 11.672}, "sites": [["Cs", "2a", 0, 0, 0], ["Cs", "2b", "1/3", "2/3", 0.2395], ["S", "2b", "1/3", "2/3", 0.7207], ["S", "2b", "1/3", "2/3", 0.9053], ["O", "6c", 0.2044, 0.7956, 0.6909], ["O", "6c", 0.4619, 0.5381, 0.9376]], "relaxed_in": "r²SCAN", "starting_structure": "a measured one from the Crystallography Open Database"}, "ground_state": {"method": "r²SCAN", "program": "dft", "energy_above_hull_meV_per_atom": 18, "magnetic_order": "none"}, "run_times": {"this_property": ["r²SCAN single point with band energies (20 atoms, 32 k-points, bands at 24 k-points): 20 s on 4 vCPUs (AMD EPYC).", "r²SCAN single point with band energies, 4 runs (20 atoms, 32 k-points): from 24 s (bands at 90 k-points) to 43 s (bands at 320 k-points) on 16 vCPUs (AMD EPYC), summing to 2.2 min.", "BoltzTraP2, band interpolation and Boltzmann transport (20 atoms, 8 bands, 184 irreducible k-points): 4 s on 4 vCPUs (AMD EPYC).", "Together these used 37 vCPU-minutes."]}}